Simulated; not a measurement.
{"formula": "C12H15NO5S", "space_group": "P2_1", "property": "band gap", "method": {"name": "HSE06, without phonons or spin–orbit coupling, but for the values that name the coupling", "program": "dft", "known_error": "In our tests on crystals of molecules or rare-gas atoms, HSE06's gap was 2 to 4.6 eV narrower than our G₀W₀'s and 3.8 narrower than one measured band gap, though 0.3 above one edge of absorption."}, "notes": ["Coordinates of k are in the reciprocal axes of the conventional cell."], "values": {"band_gap_eV": 5.44, "gap_type": "direct", "valence_top_at": "zone-boundary point k = (0, 0, 0.5)", "conduction_bottom_at": "zone-boundary point k = (0, 0, 0.5)", "least_direct_gap_eV": 5.44, "band_gap_with_spin_orbit_eV": 5.44}, "structure": {"cell": {"a": 8.665, "b": 5.829, "c": 12.442, "beta": 101.76}, "sites": [["C", "2a", 0.055, 0, 0.3795], ["C", "2a", 0.0627, 0.9582, 0.8982], ["C", "2a", 0.0833, 0.6087, 0.8107], ["C", "2a", 0.1007, 0.5585, 0.6932], ["C", "2a", 0.1215, 0.7828, 0.3754], ["C", "2a", 0.1377, 0.163, 0.4508], ["C", "2a", 0.241, 0.6736, 0.8877], ["C", "2a", 0.2665, 0.7296, 0.4417], ["C", "2a", 0.2825, 0.11, 0.5176], ["C", "2a", 0.2911, 0.4963, 0.9759], ["C", "2a", 0.3472, 0.8925, 0.5137], ["C", "2a", 0.3493, 0.873, 0.1791], ["H", "2a", 0.0318, 0.4594, 0.8436], ["H", "2a", 0.0582, 0.6539, 0.3204], ["H", "2a", 0.0862, 0.3313, 0.4554], ["H", "2a", 0.1281, 0.3206, 0.2051], ["H", "2a", 0.1531, 0.7081, 0.6612], ["H", "2a", 0.1827, 0.4144, 0.6966], ["H", "2a", 0.2011, 0.4753, 0.0245], ["H", "2a", 0.2245, 0.849, 0.1441], ["H", "2a", 0.3162, 0.5601, 0.4373], ["H", "2a", 0.3133, 0.3319, 0.9401], ["H", "2a", 0.3439, 0.2371, 0.5741], ["H", "2a", 0.3336, 0.7051, 0.8414], ["H", "2a", 0.3676, 0.919, 0.2657], ["H", "2a", 0.401, 0.9998, 0.1328], ["H", "2a", 0.4583, 0.8489, 0.5674], ["O", "2a", 0.01, 0.1324, 0.9314], ["O", "2a", 0.2124, 0.8884, 0.9377], ["O", "2a", 0.3603, 0.43, 0.2146], ["O", "2a", 0.3891, 0.1364, 0.7815], ["O", "2a", 0.4395, 0.5688, 0.046], ["N", "2a", 0.0095, 0.3127, 0.1804], ["S", "2a", 0.4461, 0.6098, 0.1728]], "relaxed_in": "r²SCAN+rVV10", "starting_structure": "a measured one from the Crystallography Open Database"}, "ground_state": {"method": "r²SCAN+rVV10", "program": "dft", "energy_above_hull_meV_per_atom": 196, "band_gap_eV": 4.61, "magnetic_order": "none"}, "notes_on_the_results": {"notes": ["Spin–orbit coupling doesn't change the gap in r²SCAN on this structure, and so is taken not to change HSE06's."]}, "run_times": {"this_property": ["HSE06 single point with band energies (68 atoms, 12 k-points, bands at 6 k-points): 28 s on 16 vCPUs (AMD EPYC).", "r²SCAN single point, 2 runs (68 atoms): 12 s (18 k-points) and 21 s (72 k-points) on 16 vCPUs.", "r²SCAN single point with band energies, 2 runs (68 atoms, 18 k-points): 50 s (bands at 23 k-points) and 96 s (bands at 88 k-points) on 16 vCPUs (Intel Xeon).", "r²SCAN+SOC single point with band energies (68 atoms, 18 k-points, with a search for the band edges over many further k-points): 3.0 min on 16 vCPUs (Intel Xeon).", "Together these used 1.7 vCPU-hours.", "Of these, the runs added for a study of the band edges with spin–orbit coupling (methods run: r²SCAN, r²SCAN+SOC) used 96 vCPU-minutes.", "A calculation may also rest on runs that weren't added for it."]}}